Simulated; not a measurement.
{"reaction": "Ti(MeCp)Me3 → Ti(MeCp)Me2 + Me", "what": "Loss of Me from trimethyl(methylcyclopentadienyl)titanium as a radical, in the gas", "ligands": {"MeCp": "methylcyclopentadienyl", "Me": "methyl"}, "about": "Each species is calculated as one uncharged molecule in vacuum, in its lowest form found, whatever its form in a real solid, liquid or vapour. Molecules are chosen to fill series, and some have never been made.", "series": ["Loss of Me from M(MeCp)Me3 as a radical, in the gas", "Loss of X from Ti(MeCp)X3 as a radical, in the gas", "Loss of Me from TiMe3Z as a radical, in the gas"], "method": {"program": "The DFT code, in Gaussian basis sets, with all electrons and scalar relativity (X2C).", "structures": "Shapes, conformers and spins were searched with the learned potential OrbMol-v2. The lowest few of each spin were then relaxed in PBE0-D3(BJ), which also gave the harmonic vibrations. That used x2c-TZVPPall on C and H, and the energies' basis on other atoms.", "energies": "Single points on those structures, each with a search for lower electronic states, in x2c-TZVPPall (quadruple zeta from K on) with added diffuse functions, and with no counterpoise correction. Open shells are unrestricted, and so is a singlet where that lowers it. Each species has the spin that is lowest in ωB97M-V, which is the main method. ωB97M(2) is a double hybrid. Its second-order term can fail badly for a partly filled d shell, above all in the first row.", "CCSD(T)": "On restricted Hartree–Fock orbitals, in x2c-TZVPPall, plus MP2's change on going to x2c-QZVPPall with added diffuse functions. Hf to Hg instead have cc-pwCVTZ-PP and cc-pwCVQZ-PP, with core potentials. The valence is correlated, with any shells just under it, and the rest is frozen. It isn't extrapolated to a complete basis.", "thermal_terms": "An ideal gas at 1 bar, of rigid rotors with PBE0-D3(BJ)'s unscaled harmonic vibrations. The entropy of modes under about 100 cm⁻¹ is damped by Grimme's formula. Only one conformer counts, so entropies and free energies of floppy molecules are rough. All the methods share these terms, and the spin–orbit shift.", "charges_and_bond_orders": "Intrinsic charges and spin populations come from the DFT code's own form of intrinsic atomic orbitals, and bond orders are Wiberg–Mayer indices in similar orbitals.", "spin_orbit_coupling": "Only degenerate radicals' first-order lowering is counted, from their PBE0 orbitals, or for a free atom from the DFT code's built-in PBE atom."}, "check_against_measurements": "On 30 measured transition metals' bond enthalpies (nearly all to F, Cl or methyl, and none of them to Zr or Hf), ωB97M-V is off by a mean of 18 kJ/mol (4.8%), and passes the marks that were set beforehand. Its changes between like molecules are 23% off, and 47 of the 49 clear ones have the right sign. The other methods' mean errors are PBE0-D3(BJ) 3.7%, r²SCAN-D4 6.2%, ωB97M(2) 5.3%, CCSD(T) 3.8% on 25. CCSD(T)'s leaves out 1 case with a free Cu atom or opposed spins, withheld by a rule made after this check showed that such values can be far off.", "check_of_the_search": "Of 139 random reactions that were searched again, with 2.5 times the effort and other random starts, 0 of 263 species and 2 of 32 saddles came out over 4 kJ/mol lower. The largest fall in a barrier was 41 kJ/mol (13%). The reaction enthalpies moved by a mean of 0.1 kJ/mol (0.04%). That leaves out 1 whose repeat hadn't ended.", "products_less_reactants": {"enthalpy_at_298_K_kJ_per_mol": {"ωB97M-V": 228.0, "PBE0-D3(BJ)": 228.8, "r²SCAN-D4": 237.1, "ωB97M(2)": 243.0, "CCSD(T)": 243.8}, "agreement": "The 5 values agree on its sign. They span 16 kJ/mol, or 7% of ωB97M-V's.", "its_parts_kJ_per_mol": {"ωB97M-V electronic energy": 240.4, "spin–orbit shift": 0.0, "PBE0-D3(BJ) zero-point energy": -18.1, "heating to 298 K": 5.7}, "PBE0-D3(BJ)_entropy_at_298_K_J_per_mol_K": 176, "ωB97M-V_Gibbs_energy_at_1_bar_kJ_per_mol": {"298 K": 176, "500 K": 141, "700 K": 108}, "D3(BJ)_dispersion's_part_of_PBE0's_value_kJ_per_mol": 14.7}, "the_broken_bond_in_PBE0-D3(BJ)": {"ligand": "Me", "distances_Å": {"Ti–C": 2.085}, "bond_order": 0.84, "relaxed_force_constant_N_per_m": 180, "ligand's_intrinsic_charge_e": -0.37, "ligand's_Bader_charge_e": -0.49, "electronic_energy_to_part_the_unrelaxed_fragments_kJ_per_mol": 298, "their_relaxation_afterwards_kJ_per_mol": {"the rest": -22, "the ligand": -34}}, "ceilings_on_the_rate": {"method": "A rough ceiling, as no path was searched: the equilibrium constant, times the rate at which the two products would rejoin if every collision of hard spheres 5 Å across did so, and at most kT/h. A barrier to rejoining, a change of spin or the need to line up makes the real rate lower, perhaps by powers of ten. It's the forward rate alone, in the high-pressure limit, so a small molecule at a reactor's pressure can be far slower, and a surface far faster. The rates aren't checked against measurements, and an error of 10 kJ/mol changes one 8-fold at 300 °C. The methods share their entropies, whose error can be tenfold too, and isn't in the spread.", "200 °C": {"log10_of_the_rate_per_s": {"ωB97M-V": -6.1, "PBE0-D3(BJ)": -6.2, "r²SCAN-D4": -7.1, "ωB97M(2)": -7.8, "CCSD(T)": -7.8}, "spread_across_methods_in_powers_of_ten": 1.8, "in_ωB97M-V": {"set_by": "the products' parting", "ΔH_kJ_per_mol": 228, "log10_of_the_prefactor_of_exp(−ΔH/RT)_per_s": 19.0}}, "300 °C": {"log10_of_the_rate_per_s": {"ωB97M-V": -1.8, "PBE0-D3(BJ)": -1.9, "r²SCAN-D4": -2.6, "ωB97M(2)": -3.2, "CCSD(T)": -3.3}, "spread_across_methods_in_powers_of_ten": 1.4, "in_ωB97M-V": {"set_by": "the products' parting", "ΔH_kJ_per_mol": 227, "log10_of_the_prefactor_of_exp(−ΔH/RT)_per_s": 18.9}}, "400 °C": {"log10_of_the_rate_per_s": {"ωB97M-V": 1.2, "PBE0-D3(BJ)": 1.1, "r²SCAN-D4": 0.5, "ωB97M(2)": 0.0, "CCSD(T)": 0.0}, "spread_across_methods_in_powers_of_ten": 1.2, "in_ωB97M-V": {"set_by": "the products' parting", "ΔH_kJ_per_mol": 226, "log10_of_the_prefactor_of_exp(−ΔH/RT)_per_s": 18.7}}}, "species": [{"species": "Ti(MeCp)Me3", "name": "trimethyl(methylcyclopentadienyl)titanium", "formula": "C9H16Ti", "spin": "singlet", "starts_relaxed": {"by the learned potential": 24, "by DFT, until clearly higher": 2}, "in_PBE0-D3(BJ)": {"bonds_to_the_centre": [{"ligand": "MeCp", "count": 1, "binds": "by 5 of its 5 possible donor atoms", "distances_Å": {"Ti–C": [2.362, 2.363, 2.369, 2.37, 2.385]}, "sum_of_those_bonds'_orders": 1.15, "ligand's_intrinsic_charge_e": -0.28}, {"ligand": "Me", "count": 3, "distances_Å": {"Ti–C": 2.085}, "bond_order": 0.84, "relaxed_force_constant_N_per_m": 180, "ligand's_intrinsic_charge_e": -0.37}], "angles_degrees": {"C–Ti–C": [104, 105], "C–Ti–MeCp": [114, 115]}, "centre's_charge_e": {"intrinsic": 1.38, "Bader": 1.92}, "dipole_moment_D": 1.42, "highest_filled_level_eV": -7.01, "orbital_gap_eV": 5.8, "zero_point_energy_kJ_per_mol": 566.0, "entropy_at_298_K_J_per_mol_K": 489, "strongest_harmonic_infrared_bands_[cm⁻¹,km/mol]": [[501, 77], [578, 38], [589, 82], [832, 102], [3098, 38]], "atoms_Å": "Ti 0.000 0.000 0.000; C 1.012 0.781 1.996; C 2.013 0.093 1.276; C 3.256 0.685 0.708; C 1.615 -1.259 1.192; C 0.382 -1.405 1.861; C 0.009 -0.143 2.358; H 1.011 1.838 2.211; H 4.056 0.684 1.453; H 3.608 0.117 -0.154; H 3.100 1.718 0.395; H 2.158 -2.039 0.681; H -0.196 -2.312 1.942; H -0.904 0.085 2.886; C 0.842 -0.893 -1.686; H 1.887 -0.633 -1.869; H 0.241 -0.517 -2.524; H 0.754 -1.983 -1.666; C -1.983 -0.634 -0.041; H -2.608 -0.170 0.727; H -2.356 -0.322 -1.025; H -2.088 -1.719 0.038; C -0.110 2.026 -0.481; H -0.739 2.580 0.221; H 0.853 2.536 -0.560; H -0.593 2.049 -1.466"}}, {"species": "Ti(MeCp)Me2", "name": "dimethyl(methylcyclopentadienyl)titanium", "formula": "C8H13Ti", "spin": "doublet", "⟨S²⟩_in_ωB97M-V": 0.754, "starts_relaxed": {"by the learned potential": 24, "by DFT, until clearly higher": 2}, "in_PBE0-D3(BJ)": {"bonds_to_the_centre": [{"ligand": "MeCp", "count": 1, "binds": "by 5 of its 5 possible donor atoms", "distances_Å": {"Ti–C": [2.326, 2.34, 2.348, 2.392, 2.402]}, "sum_of_those_bonds'_orders": 1.12, "ligand's_intrinsic_charge_e": -0.38}, {"ligand": "Me", "count": 2, "distances_Å": {"Ti–C": 2.11}, "bond_order": 0.77, "relaxed_force_constant_N_per_m": 168, "ligand's_intrinsic_charge_e": -0.46}], "angles_degrees": {"C–Ti–C": [115], "C–Ti–MeCp": [119, 125]}, "centre's_charge_e": {"intrinsic": 1.29, "Bader": 1.7}, "centre's_intrinsic_spin_population": 1.05, "dipole_moment_D": 1.36, "highest_filled_level_eV": -5.46, "orbital_gap_eV": 4.0, "zero_point_energy_kJ_per_mol": 469.7, "entropy_at_298_K_J_per_mol_K": 470, "strongest_harmonic_infrared_bands_[cm⁻¹,km/mol]": [[387, 40], [532, 92], [567, 64], [812, 90], [1140, 46]], "atoms_Å": "Ti 0.000 0.000 0.000; C 0.856 1.731 -1.412; C 0.931 2.213 -0.091; C 0.227 3.408 0.457; C 1.804 1.355 0.620; C 2.281 0.366 -0.272; C 1.681 0.591 -1.529; H 0.236 2.146 -2.193; H 0.827 4.309 0.307; H 0.047 3.308 1.528; H -0.734 3.563 -0.035; H 2.073 1.457 1.661; H 2.951 -0.442 -0.023; H 1.828 0.002 -2.421; C 0.252 -1.970 0.712; H 1.018 -2.107 1.480; H -0.710 -2.294 1.134; H 0.492 -2.654 -0.112; C -1.995 0.677 -0.102; H -2.260 1.069 0.890; H -2.622 -0.209 -0.272; H -2.269 1.435 -0.838"}}, {"species": "Me", "name": "methyl radical", "formula": "CH3", "smiles": "[CH3]", "spin": "doublet", "⟨S²⟩_in_ωB97M-V": 0.753}], "run_times": ["search over shapes, conformers and spins, with the learned potential OrbMol-v2, 3 runs (4 to 26 atoms): 14 to 162 s each on 4 vCPUs (AMD EPYC).", "PBE0-D3(BJ) relaxations and vibrations, in the DFT code (26 atoms): 465 s on 16 vCPUs (Intel Xeon).", "single points in four functionals, with PBE0's charges and bond orders, in the DFT code (26 atoms): 148 s on 16 vCPUs (AMD EPYC).", "PBE0-D3(BJ) relaxations and vibrations, in the DFT code (22 atoms): 1,009 s on 8 vCPUs (AMD EPYC).", "single points in four functionals, with PBE0's charges and bond orders, in the DFT code (22 atoms): 648 s on 8 vCPUs (AMD EPYC).", "PBE0-D3(BJ) relaxations and vibrations, in the DFT code (4 atoms): 14 s on 4 vCPUs (Intel Xeon).", "single points in four functionals, with PBE0's charges and bond orders, in the DFT code (4 atoms): 15 s on 4 vCPUs (AMD EPYC).", "CCSD(T) in a triple-zeta basis, and MP2 in a quadruple-zeta one, in the DFT code, 2 runs (22 to 26 atoms): 31 to 115 s each on one H200.", "CCSD(T) in a triple-zeta basis, and MP2 in a quadruple-zeta one, in the DFT code (4 atoms): 4 s on 4 vCPUs (AMD EPYC).", "PBE0-D3(BJ) single points of the two unrelaxed fragments, in the DFT code (22 atoms): 20 s on 8 vCPUs (AMD EPYC)."]}